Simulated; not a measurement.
{"material": "amorphous Si₇₉Ba₂₁ oxynitride with 61% N", "family": "silicate glasses and oxynitrides", "design": {"base": "Si", "second": "Ba", "second_percent": 21, "third": null, "third_percent": 0, "fourth": null, "fourth_percent": 0, "nitrogen": 61}, "nominal_atomic_percent": {"Ba": 8.85, "N": 35.28, "O": 22.56, "Si": 33.31}, "method": "One cell of this glass, which learned potentials quenched from the melt and DFT then relaxed. One cell's values scatter about the glass's. Springs kept the hot anions from pairing. So fast a quench leaves more disorder than a real glass has, and the composition may really crystallise or unmix. VASP then calculated the cells in r²SCAN+rVV10 at one k-point, without spin. A cell counts as relaxed if no force is over 0.15 eV/Å. A learned potential proposes how the ions follow a strain or a field, and directions in which it slides are pinned. That can leave one cell's modulus a fifth too high. The moduli are Voigt's averages, an upper bound. Neighbours are counted within 1.32 times the cation's usual distance to its three nearest anions, and their means are over the cations. The mean bond length averages each kind of bond's median. The formation energy is from the elements' crystals and molecules, whose runs had their own cutoff and k-meshes, with no correction. The electrons' responses are plain r²SCAN's. The spectrum is of independent electrons on a finer mesh, with the empty bands raised by HSE06's shift. Tauc's line is fitted where α is 30,000 to 200,000 per cm, and no gap is given where it ends well below the cells' lowest transitions. The index is at 633 nm, from ε∞ in a finite field, with that spectrum's dispersion.", "check_against_measurements": {"summary": "Against measurements on dense films and bulk glasses of oxides and oxynitrides, this method's mean error, and its root-mean-square error in a change, were: density 1% low and 5% (45 cases); Young's modulus 18% low and 21% (29 cases); index 1% high and 3% (34 cases); dielectric constant κ 3% low and 37% (76 cases); Tauc gap 13% low and 23% (31 cases, and 1 with no value). Over amorphous materials of all sorts, they were 1% high and 2% for 50 bond lengths, and 1% high and 13% for 53 coordination numbers. No formation energy or thermal conductivity was compared.", "properties": {"density": {"bar": "met", "least_change_taken_as_resolved": "12%"}, "Young's modulus": {"bar": "missed, with an error in a change of 21% (23% among films), against a bar of 11% and 64% for predicting no change", "least_change_taken_as_resolved": "26%"}, "refractive index": {"bar": "missed, with an error in a change of 4.1% among films, against a bar of 3.5% and 19% for predicting no change", "least_change_taken_as_resolved": "7%"}, "dielectric constant κ": {"bar": "missed, with an error in a change of 37% (45% among films), against a bar of 15% and 90% for predicting no change", "least_change_taken_as_resolved": "45%"}, "Tauc gap": {"bar": "missed, with an error in a change of 23%, against a bar of 9% and 39% for predicting no change", "least_change_taken_as_resolved": "26%"}, "mean bond length": {"bar": "missed, with an error in a change of 2.7% among films, against a bar of 2% and 22% for predicting no change", "least_change_taken_as_resolved": "4%"}, "mean coordination number": {"bar": "missed, with an error in a change of 13% (15% among films), against a bar of 10% and 69% for predicting no change", "least_change_taken_as_resolved": "17%"}}}, "atoms_in_the_cell": {"Ba": 9, "N": 36, "O": 23, "Si": 34}, "density_g_per_cm3": 3.461, "youngs_modulus_gpa": 112.525, "mean_coordination": 4.791, "mean_bond_length_angstrom": 2.142, "formation_energy_ev_per_atom": -1.86, "bulk_modulus_gpa": 71.553, "shear_modulus_gpa": 45.45, "failures": [], "structure_from_the_learned_potential": {"cubic_cell_side_angstrom": 11.42, "positions_angstrom": {"Ba": [[1.176, 11.305, 6.762], [3.991, 3.847, 7.289], [3.839, 5.978, 11.284], [9.075, 4.044, 3.505], [0.696, 9.127, 0.442], [10.358, 7.022, 6.134], [3.82, 1.422, 2.093], [8.571, 0.185, 1.781], [10.01, 3.011, 7.918]], "N": [[0.064, 6.017, 8.161], [0.841, 3.558, 0.04], [6.225, 10.303, 0.646], [10.205, 9.399, 2.548], [3.52, 8.593, 4.506], [2.193, 4.413, 5.498], [4.529, 8.811, 7.169], [0.646, 6.357, 10.577], [10.6, 0.369, 3.676], [5.273, 7.73, 1.742], [6.416, 2.657, 2.932], [3.667, 6.596, 6.201], [8.563, 2.84, 10.159], [5.9, 7.338, 4.664], [3.383, 0.05, 4.42], [4.885, 3.585, 0.654], [1.248, 9.679, 3.962], [1.358, 6.825, 4.326], [10.486, 11.389, 8.792], [5.419, 0.178, 6.612], [3.798, 6.087, 3.488], [6.056, 1.296, 10.615], [3.249, 2.094, 10.235], [3.322, 10.975, 8.407], [1.658, 8.503, 6.646], [2.841, 6.963, 8.904], [0.733, 2.087, 9.086], [10.911, 8.643, 9.457], [9.866, 5.014, 0.317], [10.387, 9.726, 5.46], [3.569, 9.427, 2.192], [10.193, 6.583, 3.327], [1.188, 1.741, 2.106], [6.329, 5.396, 2.522], [7.832, 7.795, 2.724], [9.888, 2.608, 1.438]], "O": [[7.623, 3.895, 0.946], [7.048, 2.282, 5.633], [4.604, 2.255, 4.867], [6.113, 9.752, 3.295], [3.023, 1.615, 6.678], [5.783, 4.511, 4.96], [0.874, 5.99, 1.608], [2.231, 4.446, 9.335], [3.983, 11.122, 11.035], [5.775, 3.397, 9.458], [9.229, 6.617, 9.745], [8.943, 9.388, 7.629], [7.38, 6.545, 0.279], [0.75, 2.206, 4.838], [5.839, 10.378, 9.183], [10.731, 4.197, 5.762], [11.045, 0.922, 11.374], [7.341, 1.652, 8.1], [7.787, 9.072, 5.278], [8.221, 0.07, 6.201], [9.681, 7.619, 0.775], [0.379, 4.418, 3.487], [1.506, 11.222, 10.281]], "Si": [[0.188, 5.164, 0.293], [1.74, 3.02, 10.036], [4.639, 7.927, 5.726], [0.71, 3.855, 5.026], [6.215, 3.805, 1.71], [8.888, 10.009, 6.079], [6.978, 8.534, 4.006], [0.33, 6.028, 3.166], [6.775, 6.857, 1.762], [6.944, 0.965, 6.661], [4.882, 2.617, 10.672], [5.61, 11.04, 10.691], [0.159, 0.698, 9.838], [9.56, 7.868, 2.442], [9.019, 3.459, 0.24], [7.097, 2.283, 9.605], [5.36, 9.504, 1.786], [2.712, 5.864, 4.935], [0.406, 1.388, 3.492], [4.783, 10.426, 7.864], [3.017, 0.301, 9.837], [2.988, 7.775, 7.455], [1.713, 8.374, 4.998], [5.468, 5.764, 3.954], [0.04, 2.218, 0.946], [6.021, 2.895, 4.506], [2.932, 10.083, 3.727], [8.984, 6.423, 11.335], [1.504, 5.952, 9.064], [10.911, 10.141, 3.9], [10.095, 9.813, 8.7], [4.051, 0.93, 5.687], [3.995, 7.79, 2.978], [10.831, 6.964, 9.42]]}}, "structure_relaxed_by_dft": {"cubic_cell_side_angstrom": 11.369, "positions_angstrom": {"Ba": [[1.106, 11.004, 6.911], [3.544, 2.883, 7.405], [4.901, 5.987, 10.338], [9.024, 4.109, 3.432], [0.838, 9.046, 0.419], [10.353, 6.996, 6.189], [3.073, 2.922, 2.792], [8.199, 0.165, 1.957], [9.812, 2.657, 7.712]], "N": [[0.244, 6.044, 8.135], [0.802, 3.511, 0.206], [6.195, 10.059, 0.49], [10.266, 9.379, 2.525], [3.561, 8.586, 4.385], [2.202, 4.323, 5.498], [4.459, 8.883, 7.122], [0.61, 6.325, 10.588], [10.277, 0.357, 3.875], [5.251, 7.572, 1.701], [6.49, 2.678, 2.987], [3.693, 6.625, 6.228], [8.452, 2.865, 10.006], [5.974, 7.344, 4.735], [3.881, 0.09, 3.618], [4.794, 3.635, 0.795], [1.329, 9.805, 3.999], [1.435, 6.82, 4.343], [10.321, 11.369, 8.822], [5.446, 0.119, 6.339], [3.867, 5.963, 3.581], [5.959, 1.276, 10.649], [3.153, 2.054, 10.372], [3.502, 0.076, 8.269], [1.682, 8.464, 6.615], [2.896, 7.03, 8.956], [0.728, 2.147, 9.083], [10.86, 8.615, 9.388], [9.804, 4.958, 0.38], [10.378, 9.612, 5.486], [3.45, 9.163, 1.987], [10.175, 6.597, 3.362], [0.931, 1.668, 2.287], [6.437, 5.373, 2.608], [7.841, 7.804, 2.699], [9.681, 2.481, 1.364]], "O": [[7.486, 3.882, 0.826], [7.166, 2.266, 5.608], [4.668, 2.291, 4.975], [6.029, 9.661, 3.143], [2.788, 1.004, 5.866], [5.887, 4.517, 5.041], [0.892, 5.964, 1.666], [2.313, 4.449, 9.472], [3.92, 10.889, 10.881], [5.596, 3.409, 9.555], [9.226, 6.553, 9.692], [8.842, 9.314, 7.605], [7.378, 6.523, 0.267], [0.497, 2.255, 4.975], [5.84, 10.389, 9.035], [10.611, 4.327, 5.828], [11.142, 0.843, 11.36], [7.041, 1.662, 8.074], [7.72, 9.3, 5.136], [8.311, 0.142, 6.358], [9.695, 7.583, 0.773], [0.411, 4.423, 3.541], [1.486, 11.08, 9.968]], "Si": [[0.188, 5.145, 0.376], [1.695, 3.042, 10.151], [4.63, 7.967, 5.678], [0.626, 3.908, 5.118], [6.188, 3.799, 1.769], [8.878, 9.996, 6.069], [6.946, 8.556, 3.945], [0.365, 6.056, 3.214], [6.789, 6.82, 1.781], [6.92, 0.956, 6.601], [4.767, 2.567, 10.852], [5.555, 10.937, 10.594], [0.149, 0.711, 9.784], [9.573, 7.873, 2.435], [8.907, 3.421, 0.179], [6.935, 2.291, 9.598], [5.256, 9.351, 1.645], [2.765, 5.818, 5.016], [0.128, 1.373, 3.665], [4.784, 10.52, 7.727], [3.01, 0.343, 9.813], [2.992, 7.755, 7.448], [1.799, 8.415, 4.955], [5.56, 5.77, 4.037], [11.293, 2.137, 1.018], [6.094, 2.924, 4.559], [3.01, 10.08, 3.44], [8.995, 6.389, 11.292], [1.601, 5.956, 9.159], [10.854, 10.111, 3.923], [9.955, 9.772, 8.714], [4.171, 0.693, 5.147], [3.91, 7.617, 2.856], [10.834, 6.922, 9.369]]}}, "run_times": ["melt and quench on the learned potential PET-MAD-S 1.6 (with VASP's single points, to correct its pressure), 6 runs (102 atoms): 3,739 to 6,638 s each on 4 vCPUs (AMD EPYC, Intel Xeon).", "r²SCAN+rVV10 relaxation in VASP, 6 runs (102 atoms): 322 to 3,564 s each on 16 vCPUs (AMD EPYC).", "r²SCAN response to a field in VASP, 4 runs (102 atoms): 1,332 to 1,877 s each on 16 vCPUs (AMD EPYC).", "r²SCAN+rVV10 force constants in VASP, 4 runs (102 atoms): 501 to 734 s each on 16 vCPUs (AMD EPYC).", "r²SCAN+rVV10 elastic constants in VASP, 6 runs (102 atoms): 734 to 1,350 s each on 16 vCPUs (AMD EPYC, Intel Xeon).", "HSE06 levels in VASP, 4 runs (102 atoms): 183 to 223 s each on 16 vCPUs (AMD EPYC).", "r²SCAN optical spectrum in VASP, 4 runs (102 atoms): 653 to 937 s each on 16 vCPUs (AMD EPYC)."]}